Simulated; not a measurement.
{"formula": "Sc2Pd", "space_group": "Pnma", "property": "optical response and colour of a metal", "method": {"name": "r²SCAN", "program": "dft", "known_error": "In our tests on 21 metals, its reflectance near 633 nm missed the measured one by 4 percentage points in the median, but by 19 to 28 in copper, TiN and AuAl₂, and in an earlier test by 38 in VN."}, "notes": ["The spectrum is that of independent particles, without local fields or spin–orbit coupling. The free electrons' damping isn't calculated, but taken as 0.1 eV. The transitions between bands are smeared by 0.1 eV, and their lifetimes, which would smooth peaks and dips, are left out.", "A reflectance is a flat surface's at normal incidence, and the colour is that of its mirror reflection in daylight. They and ε are means over polarisations. The film is free-standing and has that mean ε, and the sunlight is AM1.5G. The sphere is far smaller than the wavelength, and a value for a range is a mean over photon energy.", "The lowest plasmon is taken as the first energy at which ε₁ rises through zero with an ε₂ under 2, or under 5 if that zero is sharp. The strongest peak of energy loss can lie far higher. Over 8 eV ε₁ often grazes zero, so the plasmon can be many eV wide, and another zero could have counted. Its energy hasn't been tested against measurement."], "structure": {"cell": {"a": 6.518, "b": 4.586, "c": 8.214}, "sites": [["Sc", "4c", 0.0163, 0.25, 0.1785], ["Sc", "4c", 0.1492, 0.25, 0.5791], ["Pd", "4c", 0.2383, 0.25, 0.9048]], "relaxed_in": "r²SCAN", "starting_structure": "a calculated one from the Open Quantum Materials Database"}, "values": {"unscreened_plasma_energy_of_free_electrons_eV": 2.28, "least_unscreened_plasma_energy_over_polarisations_eV": 1.65, "polarisation_of_plasmon_and_onset": "along b", "lowest_plasmon_eV": 12.6, "interband_onset_eV": null, "reflectance_percent": {"450 nm": 40, "550 nm": 47, "633 nm": 53, "650 nm": 54}, "permittivity_at_633_nm": {"ε1": -2.5, "ε2": 15}, "interband_ε2": {"0.5 eV": 64, "0.75 eV": 36, "1 eV": 23, "1.25 eV": 23, "1.5 eV": 23, "2 eV": 15, "3 eV": 11, "5 eV": 8.1}, "plasmonic_quality_−ε1/ε2_at_633_nm": 0.16, "colour_CIELAB": {"L*": 74, "a*": 4, "b*": 8, "C*": 9}, "sunlight_absorbed_by_an_opaque_piece_percent": 47, "daylight_through_a_10_nm_film_percent": 35, "width_of_hyperbolic_range_eV": 0.0, "absorption_of_a_small_sphere_in_water_um2_per_um3": {"400 to 700 nm": 20, "700 to 1350 nm": 6.2}, "mean_interband_ε2_from_800_to_2500_nm": 31}, "ground_state": {"method": "r²SCAN", "program": "dft", "energy_above_hull_meV_per_atom": 16, "magnetic_order": "none"}, "notes_on_the_results": {"notes": ["The free electrons' plasma energy is 2.28 eV (1.7 along a, 2.8 along b and 2.2 along c). The plasmon is given for light polarised along b, where the crystal conducts best. That polarisation's ε₁ first rises through zero at 1.06 eV, but with an ε₂ of 22 that is too damped to count as a plasmon. The lowest zero that is sharp, or has little loss, is the plasmon at 12.60 eV.", "For light polarised along b, the ε₂ of the transitions between bands is already over 1 at 0.3 eV, the lowest energy that is looked at, so no onset is given. A clear window, in which it stays under 1 just above the plasmon, is looked for only where the plasmon lies under 5 eV.", "At 633 nm, depending on the polarisation, it reflects 51% along a, 53% along b and 56% along c, a contrast of 5 points.", "The absorption of a small sphere of it in water has no strong, clear peak between 0.5 and 5 eV, but rises to 60 μm² per μm³ by 5 eV. The sphere's plasmon needs ε₁ near −3.5 and a small ε₂.", "From 1.21 eV to 1.65 eV, ε₁ is negative for one polarisation and positive for another, and that is the widest of several such stretches. But to count as hyperbolic it has to be larger in size than ε₂ in both, and no such range is 0.05 eV wide. Within that stretch it comes nearest at 1.36 eV, where ε is 3.9 + 24i along a, −2.9 + 21i along b and 7.3 + 22i along c.", "The remaining notes are on the crystal's structure and ground state.", "The crystal lies 16 meV per atom above another structure of this formula, one from the Materials Project in space group Fd-3m."]}, "run_times": {"this_property": ["r²SCAN single point with independent-particle optics (12 atoms, 240 k-points, 120-point k-mesh for the optics, 213 bands, k·p interpolation between the k-points): 3.1 min on 4 vCPUs (AMD EPYC)."]}}